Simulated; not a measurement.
{"formula": "Ti4Co2Pt3", "space_group": "P-3m1", "property": "orbital make-up of the electronic states", "method": {"name": "r²SCAN, with Löwdin's projections of the states", "program": "our DFT code", "known_error": "In our tests on 61 crystals, our DFT code and VASP agreed within 0.05 eV on a centre and 1 point on a share nine times in ten, but another choice of orbitals often changes a share by 10 to 60% of itself, and typically moves a centre by 0.1 eV, or by 0.3 for an early metal's d and 0.7 for a metal's p."}, "notes": ["Our DFT code projects the states on free atoms' orbitals, made orthogonal by Löwdin's method, and our own script averages over energy, so counts and shares are approximate.", "A shell's centre is the mean energy of the middle 80% of its filled states, over all its element's atoms, and its marks are the means around their 10% and 90% points. Its count includes its share of the bonds, so a formally empty shell has one too.", "Energies are from the Fermi level, and states are counted down to −12 eV, or −17 for Ti 3d. A shell may have gaps between its marks, so its centre is a mean and needn't be a level. Weight in a distant band can pull a mark far out, and the centre too.", "Densities of states are of both spins, and are converged to about 5%, except beside narrow peaks and in dips. Those at the Fermi level are averaged over about 0.1 eV, so beside a steep edge they take in its tail.", "The rest of the states lies in shells that aren't named, such as most elements' outer s, or in no orbital, as between the atoms. Most metals' empty p shells aren't projected on, so their neighbours' counts and shares take in part of that weight.", "These states are calculated without spin–orbit coupling, which would split Pt 5d.", "The remaining notes are on the crystal's structure and ground state.", "r²SCAN puts the magnetic metals Cr, Fe and Co too low in energy beside many of their compounds, so one that has been made can seem unstable, most of all where that element is among its competing phases.", "r²SCAN can give a metal moments that are too large, or that the real one lacks, and can choose the wrong order."], "caution": "The crystal's structure or ground state is in some doubt; see the notes after the results.", "structure": {"cell": {"a": 4.358, "c": 8.125}, "sites": [["Ti", "2c", 0, 0, 0.3373], ["Ti", "2d", "1/3", "2/3", 0.1101], ["Co", "2d", "1/3", "2/3", 0.7842], ["Pt", "1a", 0, 0, 0], ["Pt", "2d", "1/3", "2/3", 0.4147]], "relaxed_in": "r²SCAN", "starting_structure": "a calculated one from the Alexandria database"}, "values": {"filled_shells": {"Ti 3d": {"electrons_per_atom": 2.9, "centre_eV": -2.49, "lower_mark_eV": -5.3, "upper_mark_eV": -0.3}, "Co 3d": {"electrons_per_atom": 7.7, "centre_eV": -2.5, "lower_mark_eV": -4.4, "upper_mark_eV": -1.3}, "Pt 5d": {"electrons_per_atom": 8.8, "centre_eV": -4.41, "lower_mark_eV": -5.6, "upper_mark_eV": -2.4}}, "states_at_the_fermi_level_per_eV_per_atom": 0.5, "mean_states_per_eV_per_atom_in_ranges_from_the_fermi_level": {"−1.5 to 0 eV": 0.68, "−0.3 to 0 eV": 0.56, "0 to 0.3 eV": 0.75, "0 to 1.5 eV": 1.14}, "shares_at_the_fermi_level_percent": {"Ti 3d": 59, "Pt 5d": 16, "Co 3d": 5, "the rest": 20}, "states_at_the_fermi_level_per_eV_per_atom_of_its_element": {"Ti 3d": 0.67, "Co 3d": 0.12, "Pt 5d": 0.23}}, "ground_state": {"method": "r²SCAN", "program": "our DFT code", "energy_above_hull_meV_per_atom": 75, "magnetic_order": "ferromagnetic"}, "notes_on_the_results": {"notes": ["Within 1.5 eV of the Fermi level the density of states, per eV and atom and averaged over about 0.1 eV, is highest (1.51) at +1.15 eV. Within 1.5 eV of the Fermi level it is lowest (0.50) at +0.05 eV.", "The remaining notes are on the crystal's structure and ground state.", "The crystal's relaxation moved far from the starting structure.", "The crystal's relaxation began in space group C2/m with 9 atoms in the primitive cell, and ended within 0.03 Å of the higher symmetry of space group P-3m1."]}, "run_times": {"this_property": ["Our DFT code, r²SCAN single point with density of states (9 atoms, 500 k-points, 2,312-point k-mesh for the density of states, spin-polarised): 95 s on 16 vCPUs (AMD EPYC)."]}}